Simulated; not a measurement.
{"formula": "ZrTi3Se8", "space_group": "R-3m", "property": "electric field gradients and quadrupole couplings", "method": {"name": "r²SCAN+rVV10", "program": "dft", "known_error": "In our tests on 74 crystals, 83 quadrupole couplings of various elements lay typically 10% from the measured ones, and within 25% four times in five, though small ones can be far off."}, "notes": ["The gradients are for atoms at rest. Vzz is the tensor's principal value of largest size. A coupling is the size of eQVzz/h, for the isotope's tabulated quadrupole moment Q (Stone, IAEA, INDC(NDS)-0833, 2021). A site's number counts its element's sites in the structure's order."], "caution": "Some of these results are doubtful; see the notes after them.", "values": {"sites": {"Zr": {"Vzz_1e21_V_per_m2": -3.36, "asymmetry": 0.0, "isotope": "91Zr", "quadrupole_coupling_size_MHz": 14.3, "highest_NQR_line_MHz": 4.28}, "Ti": {"Vzz_1e21_V_per_m2": -1.96, "asymmetry": 0.11, "Vzz_axis": "at 49° to its shortest bond (to Se)", "isotope": "49Ti", "quadrupole_coupling_size_MHz": 11.7, "highest_NQR_line_MHz": 2.5}, "Se1": {"Vzz_1e21_V_per_m2": -4.08, "asymmetry": 0.0}, "Se2": {"Vzz_1e21_V_per_m2": -4.42, "asymmetry": 0.79}}}, "structure": {"cell": {"a": 7.22, "c": 18.859}, "sites": [["Zr", "3a", 0, 0, 0], ["Ti", "9e", 0.5, 0, 0], ["Se", "6c", 0, 0, 0.2539], ["Se", "18h", 0.1605, 0.8395, 0.5848]], "relaxed_in": "r²SCAN+rVV10", "starting_structure": "a calculated one from the Alexandria database"}, "ground_state": {"method": "r²SCAN+rVV10", "program": "dft", "energy_above_hull_meV_per_atom": 26, "magnetic_order": "none"}, "notes_on_the_results": {"notes": ["Among the atoms of Ti, Vzz lies along 3 different directions.", "At Zr, Se1 and Se2, a coarser mesh of k-points may change the gradient by up to a quarter, or by 0.04 × 10²¹ V/m² where it is small.", "The remaining notes are on the crystal's structure and ground state.", "The crystal's relaxation began in space group C2/m with 12 atoms in the primitive cell, and ended within 0.03 Å of the higher symmetry of space group R-3m.", "The ground state's bands, in r²SCAN+rVV10, touch or overlap only slightly, and that functional can close a real gap."]}, "run_times": {"this_property": ["r²SCAN+rVV10 single point with electric field gradients, 2 runs (12 atoms): 16 s (336 k-points) and 37 s (9×9×9 k-mesh) on 16 vCPUs (AMD EPYC)."]}}